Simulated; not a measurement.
{"formula": "CaAl2", "space_group": "P6_3/mmc", "property": "plasma frequency and Fermi velocity", "method": {"name": "r²SCAN", "program": "The DFT code and BoltzTraP2 26.3.1", "known_error": "In our tests on 28 metals, its plasma frequencies missed the measured ones by 13% in the median and were mostly too high, most of all in the magnets Fe and FeSn, at 1.7 and 2.6 times the measured."}, "notes": ["BoltzTraP2 interpolated the bands from 308 irreducible k-points. The sums over the Fermi surface are at 300 K, without spin–orbit coupling. The plasma frequency is Drude's, unscreened. All electrons are taken to have one mean free path λ, which isn't calculated. Correlations that make electrons heavier are left out."], "structure": {"cell": {"a": 4.617, "c": 7.351}, "sites": [["Ca", "2b", 0, 0, 0.25], ["Al", "4f", "1/3", "2/3", 0.043]], "relaxed_in": "r²SCAN", "starting_structure": "a calculated one from the Alexandria database"}, "values": {"plasma_frequency_eV": 2.52, "rms_fermi_velocity_1e5_m_per_s": 6.26, "resistivity_times_mean_free_path_1e-16_ohm_m2": 50.7, "lowest_plasma_frequency_eV": 1.83, "highest_plasma_frequency_eV": 2.8, "resistivity_times_mean_free_path_along_best_axis_1e-16_ohm_m2": 42.3, "resistivity_times_mean_free_path_along_worst_axis_1e-16_ohm_m2": 84.0}, "ground_state": {"method": "r²SCAN", "program": "dft", "energy_above_hull_meV_per_atom": 36, "magnetic_order": "none"}, "notes_on_the_results": {"notes": ["The plasma frequency is 2.80 eV in the ab plane and 1.83 along c, with a root mean square of 2.52. On their own k-mesh, these sums have 0.14 states per eV and atom at the Fermi level.", "The resistivity times λ is 42.3 × 10⁻¹⁶ Ω m² in the ab plane and 84.0 along c, with a harmonic mean of 50.7.", "The remaining notes are on the crystal's structure and ground state.", "The crystal lies 36 meV per atom above another structure of this formula, a measured one (COD 1010450) in space group Fd-3m."]}, "run_times": {"this_property": ["r²SCAN single point with band energies, 2 runs (6 atoms, 486 k-points): 8 s (bands at 56 k-points) and 10 s (bands at 120 k-points) on 4 vCPUs (Intel Xeon).", "r²SCAN single point with band energies, 3 runs (6 atoms, 486 k-points): from 4 s (bands at 320 k-points) to 10 s (bands at 308 k-points) on 16 vCPUs (Intel Xeon), summing to 22 s.", "BoltzTraP2, band interpolation and Boltzmann transport, 3 runs (6 atoms): from 4 s (4 bands, 56 irreducible k-points) to 6 s (5 bands, 308 irreducible k-points) on 4 vCPUs (AMD EPYC), summing to 16 s.", "Together these used 8.1 vCPU-minutes."]}}